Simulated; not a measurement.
{"formula": "C14H14Cl2N4O4", "space_group": "P2_1/c", "property": "effective masses", "method": {"name": "r²SCAN+rVV10 without spin–orbit coupling or phonons, as the bare bands' conductivity masses, averaged over each edge's carriers at 300 K", "program": "The DFT code and BoltzTraP2 26.3.1"}, "notes": ["A carrier's mass is the harmonic mean over directions.", "The distance to the next band is the least at one k-point, among the states within 0.1 eV of the edge.", "Values are capped at 50 mₑ. A heavier mass is only rough, and the interpolation's noise can make it far too light.", "Coordinates of k are in the reciprocal axes of the conventional cell.", "The remaining notes are on the crystal's structure and ground state.", "In a crystal of molecules, the gap in r²SCAN+rVV10 was typically 35 to 45% narrower than by G₀W₀ in our tests."], "values": {"electron_mass_mₑ": 4.2, "electron_masses_by_direction_mₑ": {"along b": 1.4, "along c": "over 50", "normal to the bc plane": "over 50"}, "electron_density_of_states_mass_mₑ": 9.1, "effective_density_of_conduction_states_at_300_K_per_cm3": 6.9e+20, "conduction_bottom_at": "zone-boundary point k = (0.5, 0.5, 0)", "distance_to_the_next_conduction_band_eV": 0.0, "hole_mass_mₑ": 13, "hole_masses_by_direction_mₑ": {"along b": 6.3, "along c": 14, "normal to the bc plane": "over 50"}, "hole_density_of_states_mass_mₑ": 13, "effective_density_of_valence_states_at_300_K_per_cm3": 1.2e+21, "valence_top_at": "zone-boundary point k = (0.5, 0.5, 0)", "distance_to_the_next_valence_band_eV": 0.0}, "structure": {"cell": {"a": 13.562, "b": 5.033, "c": 11.47, "beta": 104.58}, "sites": [["C", "4e", 0.0357, 0.0754, 0.4857], ["C", "4e", 0.0807, 0.1957, 0.0613], ["C", "4e", 0.227, 0.5819, 0.2485], ["C", "4e", 0.281, 0.1425, 0.805], ["C", "4e", 0.32, 0.5794, 0.1032], ["C", "4e", 0.3547, 0.2532, 0.7576], ["C", "4e", 0.3742, 0.1408, 0.6542], ["H", "4e", 0.0627, 0.0346, 0.4062], ["H", "4e", 0.1096, 0.6607, 0.7403], ["H", "4e", 0.1254, 0.5983, 0.3517], ["H", "4e", 0.1909, 0.5775, 0.5841], ["H", "4e", 0.2628, 0.224, 0.8845], ["H", "4e", 0.3329, 0.6726, 0.0229], ["H", "4e", 0.3975, 0.0749, 0.2992], ["O", "4e", 0.0477, 0.1176, 0.1458], ["O", "4e", 0.1572, 0.0868, 0.0281], ["N", "4e", 0.1545, 0.6991, 0.292], ["N", "4e", 0.2478, 0.6883, 0.1492], ["Cl", "4e", 0.4645, 0.2166, 0.0901]], "relaxed_in": "r²SCAN+rVV10", "starting_structure": "a measured one from the Crystallography Open Database"}, "ground_state": {"method": "r²SCAN+rVV10", "program": "dft", "energy_above_hull_meV_per_atom": 252, "magnetic_order": "none"}, "notes_on_the_results": {"notes": ["Electrons, whose edge lies at the zone-boundary point k = (0.5, 0.5, 0): 1.42 mₑ along b, 1700 along c and 23000 normal to the bc plane, with a harmonic mean of 4.24. Their density-of-states mass, with all bands and valleys, is 9.10 mₑ. Two bands meet at the edge, to within 5 meV.", "Holes, whose edge lies at the zone-boundary point k = (0.5, 0.5, 0): 6.30 mₑ along b, 14.5 along c and 390 normal to the bc plane, with a harmonic mean of 13.0. Their density-of-states mass, with all bands and valleys, is 13.1 mₑ. Two bands meet at the edge, to within 5 meV."], "on_the_method": {"known_error": "We have no test on crystals of molecules or on bands as narrow as its electrons' and holes', whose masses depend strongly on the functional, and whose real carriers often hop as small polarons."}}, "run_times": {"this_property": ["r²SCAN+rVV10 single point with band energies, 6 runs (76 atoms, 16 k-points): from 12 s (bands at 2 k-points) to 92 s (bands at 320 k-points) on 16 vCPUs, summing to 5.1 min.", "BoltzTraP2, band interpolation and Boltzmann transport (76 atoms, 6 bands, 316 irreducible k-points): 3 s on 4 vCPUs (AMD EPYC).", "Together these used 81 vCPU-minutes."]}}